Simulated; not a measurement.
{"formula": "Y5Ge2O12", "space_group": "C2/m", "property": "vacancy", "of": {"defect": "Y vacancy", "site": ["Y", "4i", 0.3061, 0, 0.6637], "charge": 0}, "method": {"name": "r²SCAN supercell, relaxed in a fixed cell", "program": "dft", "known_error": "In 25 pure metals the vacancy's energy was 0.3 eV from the measured one on average and up to 1.1 eV off; no alloy or metallic compound was checked, and of magnetic compounds only two oxides, whose O vacancies were 0.3 and 0.9 eV too high."}, "notes": ["It is in a ferromagnetic supercell of 95 atoms that repeats every 10.5 Å.", "In the compound the chemical potential of Y is at most its element's, and wherever it is lower, the vacancy costs less by as much.", "An element's sites are numbered in the order in which the structure lists them.", "The remaining notes are on the crystal's structure and ground state.", "r²SCAN can give a metal moments that are too large, or that the real one lacks, and can choose the wrong order."], "caution": "Some of these results are doubtful; see the notes after them.", "values": {"formation_energy_with_its_atom_put_in_its_element_eV": 11.41, "the_same_with_no_atom_moved_eV": 15.53, "element_as": "hcp Y (space group P6_3/mmc, ferromagnetic in r²SCAN, unlike the real metal; the moments lower that metal by about 40 meV per Y atom)", "change_of_net_moment_muB": null}, "structure": {"cell": {"a": 12.229, "b": 5.726, "c": 7.209, "beta": 107.13}, "sites": [["Y", "2a", 0, 0, 0], ["Y", "4i", 0.3059, 0, 0.1427], ["Y", "4i", 0.3061, 0, 0.6637], ["Ge", "4h", 0, 0.2453, 0.5], ["O", "4i", 0, 0, 0.6775], ["O", "4i", 0.4995, 0, 0.6786], ["O", "8j", 0.1531, 0.2495, 0.0757], ["O", "8j", 0.1591, 0.2595, 0.5802]], "relaxed_in": "r²SCAN", "starting_structure": "a calculated one from the Alexandria database"}, "ground_state": {"method": "r²SCAN", "program": "dft", "energy_above_hull_meV_per_atom": 36, "magnetic_order": "ferromagnetic"}, "notes_on_the_results": {"notes": ["Those differ slightly, which adds to the error of any difference between the runs, and can by itself fail a check.", "Of the sites that DFT relaxed, the cheapest is Y3.", "Relaxing moves the nearest atoms: 7 O by between 0.87 Å inwards and 0.21 Å outwards. That counts only the distance from the site, and the whole move is up to 1.45 Å. The distances that shorten by 0.4 Å or more, to under 3.6 Å, are 2 O–O from 2.82 to 1.24 Å, 1 O–Y from 4.19 to 3.50 Å, 1 O–Y from 4.58 to 3.53 Å, 1 Ge–O from 4.37 to 3.44 Å, 1 Ge–O from 4.03 to 3.58 Å, 1 O–O from 2.97 to 2.55 Å and 12 more, which may include new bonds.", "It changes the crystal's net moment by −4.80 μB. The supercell loses most of its net moment, so a lone defect's effect on the moment may be very different.", "A learned potential (PET-OMat) gave DFT its first guesses. It also pushed the atoms around this vacancy to look for other minima, and the lowest that it reached in that way led DFT to the form that counts. Such a search can miss a still lower one. Also relaxed: Y2 from a pushed guess, 0.79 eV higher (its largest move is O's 2.03 Å and its shortest new contact is O–O at 1.39 Å); Y2 from the undistorted crystal, 2.82 eV higher (its largest move is O's 0.25 Å); Y3 from the undistorted crystal, 2.92 eV higher (its largest move is O's 0.31 Å). That comparison is only on the relaxation's coarser k-points. A further site was relaxed only with that potential, which can't rule out Y1.", "The remaining notes are on the crystal's structure and ground state.", "The crystal's carriers and moments are those of holes in its anions' p bands. A functional without exact exchange spreads such holes too far, and so can a hybrid on the same symmetric structure. A real crystal would probably trap them, on single anions or in bonds between two, and not be a magnetic metal."]}, "run_times": {"this_property": ["The learned potential PET-OMat, relaxations of a supercell with a vacancy (94 atoms, 3 defect positions): 2.4 min on 16 vCPUs (AMD EPYC).", "r²SCAN relaxation in a fixed cell, 4 runs (18 k-points, spin-polarised): from 4.0 min (94 atoms, 8 steps) to 6.2 min (94 atoms, 13 steps) on 16 vCPUs (AMD EPYC), summing to 21 min.", "r²SCAN relaxation in a fixed cell (94 atoms, 18 k-points, spin-polarised, 34 steps): 2.9 h on 16 vCPUs (AMD EPYC).", "r²SCAN single point, 4 runs (spin-polarised): from 13 s (19 atoms, 90 k-points) to 2.7 min (94 atoms, 18 k-points) on 16 vCPUs (AMD EPYC), summing to 7.6 min.", "r²SCAN single point (94 atoms, 140 k-points, spin-polarised): 7.6 min on 32 vCPUs (AMD EPYC).", "Together these used 58 vCPU-hours.", "Its runs, timed or not, include those on the perfect crystal, but not any shared ones behind its element's energy."]}}